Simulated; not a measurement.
{"formula": "YIr2Ga2", "space_group": "I4/mmm", "property": "electric field gradients and quadrupole couplings", "method": {"name": "r²SCAN", "program": "dft", "known_error": "These runs use's own PAW data, which differ from the ground state's."}, "notes": ["The gradients are for atoms at rest. Vzz is the tensor's principal value of largest size. A coupling is the size of eQVzz/h, for the isotope's tabulated quadrupole moment Q (Stone, IAEA, INDC(NDS)-0833, 2021).", "Spin–orbit coupling is left out, which can move the gradients at and beside Ir. In our tests it moved some heavy elements' by next to nothing, and Bi's in Bi₂Se₃ by over half."], "caution": "Some of these results are doubtful; see the notes after them.", "values": {"sites": {"Y": {"Vzz_1e21_V_per_m2": 10.7, "asymmetry": 0.0}, "Ir": {"Vzz_1e21_V_per_m2": -14.8, "asymmetry": 0.0, "Vzz_axis": "along c (towards a neighbouring Ir)", "isotope": "191Ir", "quadrupole_coupling_size_MHz": 293, "highest_NQR_line_MHz": 146}, "Ga": {"Vzz_1e21_V_per_m2": -1.75, "asymmetry": 0.0, "isotope": "69Ga", "quadrupole_coupling_size_MHz": 7.23, "highest_NQR_line_MHz": 3.62}}}, "structure": {"cell": {"a": 4.027, "c": 11.161}, "sites": [["Y", "2a", 0, 0, 0], ["Ir", "4e", 0, 0, 0.3868], ["Ga", "4d", 0, 0.5, 0.25]], "relaxed_in": "r²SCAN", "starting_structure": "a calculated one from the Alexandria database"}, "ground_state": {"method": "r²SCAN", "program": "dft", "energy_above_hull_meV_per_atom": 90, "magnetic_order": "none"}, "notes_on_the_results": {"notes": ["By Löwdin's projections in the DFT code, Ir's d orbitals hold 8.15 electrons, and dxy + dx²−y² − (dxz + dyz)/2 − dz² is +0.13, with z along the axis of Vzz. These counts move charge from anions to cations, so they compare only between sites with like neighbours, and to about 0.03 electron. A positive imbalance makes Vzz more positive, but uneven p orbitals, which aren't counted, often outweigh it.", "The gradient at Ir is less sure than the known error says.", "At Y and Ga, a coarser mesh of k-points may change the gradient by up to a quarter, or by 0.04 × 10²¹ V/m² where it is small.", "The remaining notes are on the crystal's structure and ground state.", "Another structure of this formula, one from OQMD in space group P4/nmm, lies 85 meV per atom below the crystal."]}, "run_times": {"this_property": ["r²SCAN single point with electric field gradients (5 atoms, 4,608 k-points): 60 s on 4 vCPUs (Intel Xeon).", "r²SCAN single point with electric field gradients on a coarser k-mesh as a check (5 atoms, 2,048 k-points): 21 s on 4 vCPUs (Intel Xeon).", "r²SCAN single point (5 atoms, 972 k-points): 31 s on 4 vCPUs (Intel Xeon).", "Together these used 7.5 vCPU-minutes."]}}